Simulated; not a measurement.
{"what": "Decomposition of WF6 in the gas", "formula": "WF6", "about": "The first step by which one uncharged molecule falls into two, in the gas, which competes with atomic layer deposition. Routes of several steps, chains of radicals, reactions between molecules and those on surfaces weren't searched, and any of them can be far faster. The molecule is a precursor, a co-reactant or a possible by-product of a cycle that deposits a conductor, and may never have been made. Formulas show which atoms are joined, and no multiple bonds.", "method": {"program": "The DFT code, in Gaussian basis sets, with all electrons and scalar relativity (X2C), but for the values that are marked as in plane waves.", "search": "The learned potential OrbMol-v2 searched each species' shapes, conformers and spins. It also ranked the breaking of every bond outside a ring, and the usual eliminations, in which an atom or group moves through a ring of up to six to another that then leaves. It sought the saddles of up to six with low products. DFT followed the loss of each ligand from a metal, and what the potential found likeliest of the rest. Retro-ene steps, those that break two bonds of a ring, and most within one alkyl group weren't searched.", "structures": "The lowest few forms of each low spin, and the saddles, were relaxed in PBE0-D3(BJ), which also gave the harmonic vibrations. That used x2c-TZVPPall on C and H, and the energies' basis on other atoms.", "energies": "Single points on those structures, each with a search for lower electronic states, in x2c-TZVPPall (quadruple zeta from K on) with added diffuse functions, and with no counterpoise correction. Open shells are unrestricted, and so is a singlet where that lowers it. Each species has the spin that is lowest in ωB97M-V, which is the main method, and a saddle has the molecule's. ωB97M(2) is a double hybrid, which can fail badly for a partly filled d shell.", "CCSD(T)": "On restricted Hartree–Fock orbitals, in x2c-TZVPPall, plus MP2's change on going to x2c-QZVPPall with added diffuse functions. Hf to Hg instead have cc-pwCVTZ-PP and cc-pwCVQZ-PP, with core potentials. The valence is correlated, with any shells just under it. It isn't extrapolated to a complete basis.", "plane_waves": "Four functionals that are used on metals' surfaces are shown for comparison, and enter no rate. They are PAW single points on the same structures and spins, with 10 Å or more between periodic images, and cutoffs centred on 510 or 570 eV. RPBE has no dispersion, and optB88-vdW is close kin to rev-vdW-DF2, so their agreement shows little.", "thermal_terms": "An ideal gas of rigid rotors with unscaled harmonic vibrations, in one conformer. The entropy of modes under about 100 cm⁻¹ is damped by Grimme's formula. All the methods share these terms, and the spin–orbit shift.", "charges_and_bond_orders": "Intrinsic charges come from the DFT code's own form of intrinsic atomic orbitals, and bond orders are Wiberg–Mayer indices in similar orbitals.", "rates": "A channel with a saddle has transition-state theory's rate, with no tunnelling. One without is a rough ceiling, as no path was calculated: the equilibrium constant, times the rate at which its products would rejoin at every collision of hard spheres 5 Å across. That ceiling and kT/h cap every channel. A barrier to rejoining, a change of spin or the need to line up can make the real rate lower by powers of ten. Each is then slowed to 100 Pa of N2 by Lindemann and Hinshelwood's formula, with strong collisions and harmonic states. They're forward rates alone, and an error of 10 kJ/mol changes one 8-fold at 300 °C. The shared entropies' error can be tenfold too, and isn't in the spread."}, "check_against_measurements": "On 30 measured transition metals' bond enthalpies (nearly all to F, Cl or methyl, and none of them to Zr or Hf), ωB97M-V is off by a mean of 18 kJ/mol (4.8%), and passes the marks that were set beforehand. Against 5 measured rates of silanes' and aluminium alkyls' eliminations at high pressure, the rates were off by a mean factor of 18.1 in ωB97M-V, 19.8 in PBE0-D3(BJ) and 86.0 in r²SCAN-D4. As free-energy barriers, in ωB97M-V, 8 differences between them of over 0.2 eV (0.68 on average) were 29% off, and 100% had the right sign. So ωB97M-V missed our pass mark (tenfold, with differences under 50% off and 85% right in sign). No transition metal's rate was checked, nor the slowing at low pressure.", "searched": {"starts_of_the_molecule": 20, "channels_ranked_by_the_learned_potential": 2, "saddles_sought": 0, "saddles_that_it_found": 0}, "channels": [{"reaction": "WF6 → WF5 + F", "how": "a ligand leaves the metal", "products_less_the_molecule": {"enthalpy_at_298_K_kJ_per_mol": {"ωB97M-V": 477.9, "PBE0-D3(BJ)": 481.4, "r²SCAN-D4": 525.3, "ωB97M(2)": 490.4, "CCSD(T)": 492.7}, "agreement": "They agree on its sign, and span 47 kJ/mol, or 10% of ωB97M-V's.", "the_same_in_plane_waves": {"rev-vdW-DF2": 547.9, "r²SCAN+rVV10": 527.5, "optB88-vdW": 542.0, "RPBE": 495.5}, "spin–orbit_shift_within_those_kJ_per_mol (self-consistent two-component PBE0's)": -9.9, "PBE0-D3(BJ)_entropy_at_298_K_and_1_bar_J_per_mol_K": 179}, "ceiling_on_the_forward_rate_at_300_°C": {"log10_per_s_in_100_Pa_of_N2": {"ωB97M-V": -24.4, "PBE0-D3(BJ)": -24.7, "r²SCAN-D4": -28.7, "ωB97M(2)": -25.5, "CCSD(T)": -25.7}, "in_ωB97M-V": {"at_high_pressure": {"log10_per_s": -24.4, "Arrhenius_energy_kJ_per_mol": 474, "log10_of_the_prefactor_per_s": 18.8}, "log10_of_the_share_of_10_Pa_of_this_reactant_that_this_step_alone_would_split_at_equilibrium": -15.2}}}], "these_channels_together": {"conditions": "10 Pa of the vapour in 100 Pa of N2. In ωB97M-V at 300 °C the fastest is WF6 → WF5 + F, which has only a ceiling. It's for single molecules, with no oligomer counted.", "fastest_of_them_at_300_°C": "the same in every method", "log10_of_the_ceiling_on_the_forward_rate_per_s": {"100 °C": {"ωB97M-V": -47.6, "PBE0-D3(BJ)": -48.1, "r²SCAN-D4": -54.2, "ωB97M(2)": -49.3, "CCSD(T)": -49.7}, "200 °C": {"ωB97M-V": -33.5, "PBE0-D3(BJ)": -33.9, "r²SCAN-D4": -38.8, "ωB97M(2)": -34.9, "CCSD(T)": -35.2}, "300 °C": {"ωB97M-V": -24.4, "PBE0-D3(BJ)": -24.7, "r²SCAN-D4": -28.7, "ωB97M(2)": -25.5, "CCSD(T)": -25.7}, "400 °C": {"ωB97M-V": -18.0, "PBE0-D3(BJ)": -18.2, "r²SCAN-D4": -21.7, "ωB97M(2)": -18.9, "CCSD(T)": -19.1}}, "spread_across_methods_in_powers_of_ten": {"100 °C": 6.6, "200 °C": 5.2, "300 °C": 4.3, "400 °C": 3.7}, "°C_at_which_the_ceiling_on_the_forward_rate_reaches_0.01_per_s": {"ωB97M-V": "over 800", "PBE0-D3(BJ)": "over 800", "r²SCAN-D4": "over 800", "ωB97M(2)": "over 800", "CCSD(T)": "over 800"}, "°C_at_which_WF6 → WF5 + F_alone_would_split_1%_of_10_Pa_of_its_reactant_at_equilibrium": {"ωB97M-V": "over 800", "PBE0-D3(BJ)": "over 800", "r²SCAN-D4": "over 800", "ωB97M(2)": "over 800", "CCSD(T)": "over 800"}}, "species": [{"species": "WF6", "spin_in_ωB97M-V": "singlet", "in_PBE0-D3(BJ)": {"ligands": [{"ligand": "F", "count": 6, "distances_Å": {"W–F": [1.831]}, "summed_bond_order": 0.82, "intrinsic_charge_e": -0.41}], "centre's_charge_e": {"intrinsic": 2.49, "Bader": 3.57}, "dipole_moment_D": 0.01, "highest_filled_level_eV": -12.77, "orbital_gap_eV": 8.29, "zero_point_energy_kJ_per_mol": 38.1, "entropy_at_298_K_J_per_mol_K": 353, "atoms_Å": "W 0.000 0.000 0.000; F -0.493 1.129 -1.355; F -0.662 1.185 1.230; F -1.634 -0.823 -0.090; F 0.663 -1.184 -1.230; F 0.495 -1.130 1.353; F 1.635 0.821 0.089"}}, {"species": "WF5", "spin_in_ωB97M-V": "doublet", "spins_relaxed_in_DFT": ["doublet"], "in_PBE0-D3(BJ)": {"ligands": [{"ligand": "F", "count": 2, "distances_Å": {"W–F": [1.825]}, "summed_bond_order": 0.88, "intrinsic_charge_e": -0.42}, {"ligand": "F", "count": 1, "distances_Å": {"W–F": [1.805]}, "summed_bond_order": 0.89, "intrinsic_charge_e": -0.4}, {"ligand": "F", "count": 2, "distances_Å": {"W–F": [1.882]}, "summed_bond_order": 0.73, "intrinsic_charge_e": -0.5}], "centre's_charge_e": {"intrinsic": 2.25, "Bader": 3.08}, "atoms_Å": "W 0.000 0.000 0.000; F 0.106 1.014 1.514; F -0.542 -1.720 -0.073; F -1.771 0.582 -0.260; F 1.778 -0.561 0.260; F 0.532 0.999 -1.433"}}, {"species": "F", "spin_in_ωB97M-V": "doublet"}], "relaxed_again_in_plane_waves": {"method": "From the same search, relaxed in rev-vdW-DF2 with the spin held, and with vibrations by finite differences. Its entropy is harmonic, at 1 bar, with softer modes raised to 50 cm⁻¹.", "species": [{"species": "WF6", "in_rev-vdW-DF2": {"spin": "singlet", "entropy_at_298_K_J_per_mol_K": 358, "wavenumbers_cm⁻¹_(imaginary_as_negative)": "129 129 129 236 236 236 298 298 298 653 653 684 684 684 731"}}]}, "run_times": ["search over shapes, conformers and spins, with the learned potential OrbMol-v2, 2 runs (6 to 7 atoms): 18 to 33 s each on 4 vCPUs (AMD EPYC, Intel Xeon).", "rev-vdW-DF2 relaxations and vibrations in plane waves, in the DFT code (7 atoms): 510 s on 8 vCPUs (AMD EPYC).", "single points in four functionals in plane waves, in the DFT code, 4 runs (1 to 7 atoms): 52 to 91 s each on 8 vCPUs (AMD EPYC).", "PBE0-D3(BJ) relaxations and vibrations, in the DFT code, 3 runs (1 to 7 atoms): 5 to 1,795 s each on 4 vCPUs (AMD EPYC).", "single points in four functionals, with PBE0's charges and bond orders, in the DFT code, 3 runs (1 to 7 atoms): 7 to 140 s each on 4 vCPUs (AMD EPYC).", "survey of the ways to fall apart, with the learned potential OrbMol-v2 (7 atoms): 27 s on 4 vCPUs (Intel Xeon).", "PBE0 single points without and with spin–orbit coupling, in the DFT code, 3 runs (2 to 7 atoms): 4 to 40 s each on 4 vCPUs (AMD EPYC).", "CCSD(T) in a triple-zeta basis, and MP2 in a quadruple-zeta one, in the DFT code, 2 runs (6 to 7 atoms): 61 to 429 s each on 16 vCPUs (AMD EPYC).", "CCSD(T) in a triple-zeta basis, and MP2 in a quadruple-zeta one, in the DFT code (1 atoms): 4 s on 4 vCPUs (AMD EPYC)."]}